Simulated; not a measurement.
{"formula": "C12H13NO4", "space_group": "P-1", "property": "effective masses", "method": {"name": "r²SCAN+rVV10 without spin–orbit coupling or phonons, as the bare bands' conductivity masses, averaged over each edge's carriers at 300 K", "program": "The DFT code and BoltzTraP2 26.3.1"}, "notes": ["A carrier's mass is the harmonic mean over directions.", "The distance to the next band is the least at one k-point, among the states within 0.1 eV of the edge.", "Values are capped at 50 mₑ. A heavier mass is only rough, and the interpolation's noise can make it far too light.", "Coordinates of k are in the reciprocal axes of the conventional cell.", "The remaining notes are on the crystal's structure and ground state.", "In a crystal of molecules, the gap in r²SCAN+rVV10 was typically 35 to 45% narrower than by G₀W₀ in our tests."], "caution": "Some of these results are doubtful; see the notes after them.", "values": {"electron_mass_mₑ": 2.5, "electron_masses_by_direction_mₑ": {"at 27° from a": 1.4, "at 17° from [10−1]": 2.3, "at 4° from the normal to the ac plane": 12}, "electron_density_of_states_mass_mₑ": 2.5, "effective_density_of_conduction_states_at_300_K_per_cm3": 1e+20, "conduction_bottom_at": "zone-boundary point k = (0, 0.5, 0)", "distance_to_the_next_conduction_band_eV": 0.17, "hole_mass_mₑ": 3.7, "hole_masses_by_direction_mₑ": {"along a": 1.4, "at 18° from [10−1]": 16, "at 15° from the normal to the ac plane": "over 50"}, "hole_density_of_states_mass_mₑ": 5.5, "effective_density_of_valence_states_at_300_K_per_cm3": 3.2e+20, "valence_top_at": "zone-boundary point k = (0.5, 0, 0.5)", "distance_to_the_next_valence_band_eV": 0.0}, "structure": {"cell": {"a": 4.931, "b": 9.747, "c": 11.642, "alpha": 83.17, "beta": 75.67, "gamma": 92}, "sites": [["C", "2i", 0.0158, 0.0725, 0.1783], ["C", "2i", 0.0446, 0.0578, 0.7517], ["C", "2i", 0.0751, 0.916, 0.3466], ["C", "2i", 0.1537, 0.7259, 0.4912], ["C", "2i", 0.1358, 0.5441, 0.6449], ["C", "2i", 0.1917, 0.1721, 0.2031], ["C", "2i", 0.1856, 0.6372, 1.0102], ["C", "2i", 0.2118, 0.166, 0.782], ["C", "2i", 0.2543, 1.0166, 0.3703], ["C", "2i", 0.3127, 0.1433, 0.2989], ["C", "2i", 0.3748, 0.1533, 0.8592], ["C", "2i", 0.4803, 0.7229, 0.1195], ["H", "2i", -0.0238, 0.4672, 0.6992], ["H", "2i", 0.0745, 0.6797, 0.9458], ["H", "2i", 0.0735, 0.9074, 0.8978], ["H", "2i", 0.0369, 0.5831, 0.0893], ["H", "2i", 0.2069, 0.2445, 0.5581], ["H", "2i", 0.2391, 0.2721, 0.1484], ["H", "2i", 0.2037, 0.2703, 0.7388], ["H", "2i", 0.208, 0.6113, 0.7013], ["H", "2i", 0.3144, 0.4954, 0.594], ["H", "2i", 0.3443, 0.9956, 0.4457], ["H", "2i", 0.3365, 0.5665, 0.9697], ["H", "2i", 0.4097, 0.0549, 0.9056], ["H", "2i", 0.4488, 0.2207, 0.3201], ["O", "2i", -0.0033, 0.6217, 0.5664], ["O", "2i", 0.3263, 0.754, 0.0401], ["O", "2i", 0.3992, 0.7555, 0.487], ["O", "2i", 0.4919, 0.6043, 0.1649], ["N", "2i", 0.0012, 0.2101, 0.5783]], "relaxed_in": "r²SCAN+rVV10", "starting_structure": "a measured one from the Crystallography Open Database"}, "ground_state": {"method": "r²SCAN+rVV10", "program": "dft", "energy_above_hull_meV_per_atom": 201, "magnetic_order": "none"}, "notes_on_the_results": {"notes": ["Holes, whose edge lies at the zone-boundary point k = (0.5, 0, 0.5): 1.35 mₑ along a, 15.9 at 18° from [10−1] and 56 at 15° from the normal to the ac plane, with a harmonic mean of 3.66. Their density-of-states mass, with all bands and valleys, is 5.48 mₑ. At the edge's own wavevector, the next band lies 0.10 eV lower. Among the states within 0.1 eV of the edge, that vertical distance falls to zero.", "The remaining notes are on the crystal's structure and ground state.", "The crystal's relaxation moved far from the starting structure.", "Its volume ends 11% smaller and its cell's b ends 6% shorter than in the measured structure from which it began. The calculation leaves out thermal and zero-point expansion."], "on_the_method": {"known_error": "We have no test on crystals of molecules or on bands as narrow as its holes', whose masses depend strongly on the functional, and whose real carriers often hop as small polarons."}}, "run_times": {"this_property": ["r²SCAN+rVV10 single point with band energies, 6 runs (60 atoms, 20 k-points): from 5 s (bands at 1 k-point) to 62 s (bands at 320 k-points) on 16 vCPUs, summing to 4.2 min.", "BoltzTraP2, band interpolation and Boltzmann transport (60 atoms, 4 bands, 577 irreducible k-points): 5 s on 4 vCPUs (AMD EPYC).", "Together these used 67 vCPU-minutes."]}}